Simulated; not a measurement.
{"formula": "Lu3Al5O12", "space_group": "Ia-3d", "property": "point defect", "of": {"defect": "interstitial Al"}, "method": {"name": "DD-RSH-CAM supercell at one k-point, with the atoms held where r²SCAN left them after a search in PBEsol, and corrected for its size", "program": "VASP 6.6.1, with our DFT code for the band gap and the permittivities, and pydefect 0.10.1 for the correction", "known_error": "This sort of defect wasn't checked systematically, but donors' levels deeper than 0.1 eV were 0.4 eV from measured ones on average, and anion vacancies' 0.2 eV."}, "notes": ["Charges from +3 to +1 were calculated, in a supercell of 80 atoms whose images lie 10.3 Å apart. There, at one mean-value k-point, away from Γ, VASP relaxed eleven defect structures with PBEsol, and then, with r²SCAN, the best at each charge that the defect held. A relaxation stops, often at its first step in the second functional, once it is predicted to gain under 4 meV more in the first or 8 meV in the second, and that gain is counted. One that runs out of steps may have up to 50 meV left. The size correction (after Kumagai and Oba) uses a static permittivity of 11.7.", "Each charge's spin was chosen at a k-point that splits degenerate levels, and in PBEsol unless another came close there, so a higher one may be the true one. Only its likeliest places were calculated, so a lower one may have been missed. Only the nearest neighbours are listed, so longer bonds may be left out.", "The remaining notes are on the crystal's structure and ground state.", "The gap in r²SCAN is typically 20 to 30% too narrow, by our tests."], "caution": "Some of these results are doubtful; see the notes after them.", "values": {"host_band_gap_eV": 8.53, "stable_charges": [3, 2, 1, 0], "further_charges_may_be_stable": true, "transition_levels": [{"charges": "+3/+2", "above_valence_band_eV": 6.42, "below_conduction_band_eV": 2.11}, {"charges": "+2/+1", "above_valence_band_eV": 6.61, "below_conduction_band_eV": 1.92}, {"charges": "+1/0", "above_valence_band_eV": null, "below_conduction_band_eV": null}]}, "structure": {"cell": {"a": 11.898}, "sites": [["Lu", "24c", 0.125, 0, 0.25], ["Al", "16a", 0, 0, 0], ["Al", "24d", 0.375, 0, 0.25], ["O", "96h", 0.0298, 0.0522, 0.6495]], "relaxed_in": "r²SCAN", "starting_structure": "a calculated one from the Materials Project"}, "ground_state": {"method": "r²SCAN", "program": "our DFT code", "energy_above_hull_meV_per_atom": 0, "magnetic_order": "none"}, "notes_on_the_results": {"notes": ["VASP then ran DD-RSH-CAM on three of the defect's structures and on the perfect cell, with the atoms held. Those are the states that were stable in r²SCAN or might become so, and the hybrid hasn't tested any other charge. The valence-band top is the perfect cell's highest level, moved by r²SCAN's step from its k-point to the true top, and the gap of 8.5 eV is DD-RSH-CAM's by our DFT code. DD-RSH-CAM's share of exact exchange falls from 100% at short range to 29% at long range, which is the inverse of the crystal's electronic permittivity, and is half way between at 0.3 Å.", "As the Fermi level rises through the gap, the defect's charge goes from +3 to +2, then +1, then 0. (+3/+2) lies 6.42 eV above the valence-band top and 2.11 eV below the conduction-band bottom. (+2/+1) lies 6.61 eV above the valence-band top and 1.92 eV below the conduction-band bottom. (+1/0) isn't settled: at a charge of 0, its electron might trap itself in so polar a crystal, and no distortion that would trap it was calculated. It isn't known whether the defect can turn negative.", "Counting from the valence-band top, the study from r²SCAN's energies, in HSE06's gap of 6.6 eV, has (+3/+2) at 4.94 eV; (+2/+1) at 5.38 eV; (+1/0) not settled. That puts (+3/+2) 1.70 eV and (+2/+1) 1.26 eV below HSE06's conduction-band bottom.", "At a charge of +3, it has 4 O at 1.69 to 1.81 Å, and one Al atom has moved 1.2 Å away from it. At a charge of +2, with one unpaired electron and 70% of the atoms' spin on one Lu and one Al, it has 4 O at 1.77 to 1.91 Å, and one Lu atom has moved 0.7 Å away from it. At a charge of +1, it has 3 O at 1.77 to 1.88 Å, and one Al atom has moved 0.9 Å away from it.", "The charge +2 is stable by only 0.10 eV, which is within this method's error, so it may not be stable at all. In our tests on nine oxides of Zn, Cd or main-group metals, DD-RSH-CAM's gap was always wider than the measured one, by 0.7 eV on average. So this gap may be too wide, and levels may lie nearer one edge or both than is given."]}, "run_times": {"this_property": ["Our DFT code, r²SCAN DFPT permittivity and Born charges with their ground state (80 atoms, 3×3×3 k-mesh, further k-points of its own for the field's response): 50 s on 16 vCPUs (AMD EPYC).", "Our DFT code, RPA@r²SCAN dielectric matrix at one q-point with its ground state (80 atoms, 1 k-point, 3,513 empty bands, 100 eV screening cutoff): 4.3 min on 16 vCPUs (AMD EPYC).", "Our DFT code, DD-RSH-CAM single point (80 atoms, 2×2×2 k-mesh): 2.8 min on 16 vCPUs (AMD EPYC 9R45).", "Our DFT code, r²SCAN single point (80 atoms, 3×3×3 k-mesh): 28 s on 4 vCPUs (Intel Xeon 6975P-C).", "Our DFT code, HSE06 single point (80 atoms, 2×2×2 k-mesh): 4.0 min on 16 vCPUs (Intel Xeon).", "Our DFT code, r²SCAN single point with band energies (80 atoms, 3×3×3 k-mesh, bands at 4 k-points): 29 s on 4 vCPUs (AMD EPYC).", "Our DFT code, r²SCAN DFPT Γ-point phonons, permittivity and Born charges with their ground state (80 atoms, 3×3×3 k-mesh, further k-points of its own for the field's response): 3.8 min on 16 vCPUs (AMD EPYC).", "pydefect, finite-size charge corrections, 17 runs: 2 to 4 s each on 4 vCPUs, summing to 41 s.", "Its runs, timed or not, include those on the perfect crystal, and the semilocal search for the defect's structures."]}}